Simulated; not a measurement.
{"formula": "La11Rh4In9", "space_group": "Cmmm", "property": "Bader charges", "method": {"name": "r²SCAN, with Bader's analysis of the density", "program": "our DFT code", "known_error": "In our tests on over 100 crystals, our DFT code's and VASP's mean charges of an element differed by 0.01 e in the median, and by about 0.3 e at most, in perchlorates, where our DFT code's match a calculation with all the electrons."}, "notes": ["Sites are numbered by element in the order of the structure's list, and are given only where an element's atoms differ by 0.05 e or more.", "A Bader charge is not an oxidation state: in a salt it's usually smaller, and in an alloy it also counts how the atoms share the space.", "Our own script averages the atoms' charges, and gives any maximum of the density on a bond between two like atoms of a non-metal or metalloid to those atoms.", "Electrons between the atoms, as in an electride, count as an atom's unless the density has a maximum there."], "values": {"mean_charges_e": {"La": 1.26, "Rh": -1.41, "In": -0.91}, "charges_of_unlike_sites_e": {"La1": 1.14, "La2": 1.37, "La3": 1.16, "La4": 1.38, "La5": 1.23, "In1": -0.78, "In2": -0.94, "In3": -0.92}, "mean_basin_volumes_Å3": {"La": 24.6, "Rh": 25.5, "In": 32.8}}, "structure": {"cell": {"a": 15.169, "b": 22.534, "c": 3.909}, "sites": [["La", "2a", 0, 0, 0], ["La", "4g", 0.3137, 0, 0], ["La", "4i", 0, 0.1614, 0], ["La", "4i", 0, 0.3754, 0], ["La", "8p", 0.2478, 0.1697, 0], ["Rh", "8q", 0.1584, 0.3956, 0.5], ["In", "2c", 0.5, 0, 0.5], ["In", "8q", 0.0994, 0.2655, 0.5], ["In", "8q", 0.1512, 0.0682, 0.5]], "relaxed_in": "r²SCAN", "starting_structure": "a calculated one from the Alexandria database"}, "ground_state": {"method": "r²SCAN", "program": "our DFT code", "energy_above_hull_meV_per_atom": 0, "magnetic_order": "none"}, "run_times": {"this_property": ["Our DFT code, r²SCAN single point with Bader charges (24 atoms, 168 k-points): 21 s on 16 vCPUs (AMD EPYC)."]}}